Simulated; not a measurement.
{"formula": "Sr3PdGa3", "space_group": "C2/m", "property": "relaxed structure and formation energy", "method": {"name": "r²SCAN", "program": "dft", "known_error": "On alloys and other crystals with few anions or none in our tests, it missed measured formation enthalpies by 0.05 eV per atom and volumes by 1.5% on average. Its competing phases and elements may have used any of our builds. Put on one zero, their energies agreed within 0.13 meV per atom in nine of ten, but about one magnetic run in fifty ended in another state."}, "notes": ["A learned potential took the relaxation's first steps, and DFT finished it. No distortion of lower symmetry was looked for, except any that an order of spins or orbitals brings, so the crystal may be unstable against one.", "The hull is built from a list of measured and predicted phases of these elements, in the same method. Most of those were relaxed by a learned potential and then loosely by DFT, which in a few left the potential's cell as it was.", "In our tests the cohesive energies of 22 transition metals missed by 0.4 eV per atom on average, and a compound carries its elements' errors in proportion.", "The states at the Fermi level are averaged over about 0.1 eV.", "A label such as Sr1 counts that element's sites, in the structure's order.", "The formation energy is relative to fcc Sr (ferromagnetic in r²SCAN, unlike the real metal; the moments lower that metal by about 8 meV per Sr atom), fcc Pd (ferromagnetic in r²SCAN, unlike the real metal; the moments lower that metal by about 10 meV per Pd atom) and α-Ga.", "Our list of phases has no other structure of this formula, so none was compared."], "values": {"formation_energy_eV_per_atom": -0.551, "energy_above_hull_meV_per_atom": 47, "cohesive_energy_eV_per_atom": 3.12, "band_gap_eV": 0.0, "states_at_fermi_level_per_eV_per_atom": 0.77, "unenhanced_sommerfeld_coefficient_mJ_per_K2_per_mol_of_atoms": 1.82, "density_g_per_cm3": 4.98, "volume_Å3_per_atom": 27.55, "magnetic_order": "none", "dimensions_of_bonding": 3, "is_polar": false, "nearest_neighbours_Å": {"Pd–Ga": 2.57, "Ga–Ga": 2.64, "Sr–Ga": 3.25}, "neighbours": {"Sr1": "7 Ga at 3.32 to 3.65 Å, 4 Pd (1 at 3.35, 2 at 3.36 and 1 at 3.67 Å) and 4 Sr (1 at 3.66, 2 at 3.99 and 1 at 4.09 Å)", "Sr2": "7 Ga at 3.29 to 3.45 Å and 6 Sr at 3.99 to 4.07 Å", "Sr3": "6 Ga at 3.25 to 3.51 Å, 2 Pd at 3.40 Å and 6 Sr at 3.99 to 4.09 Å", "Pd": "4 Ga (2 at 2.57, 1 at 2.59 and 1 at 2.63 Å) and 5 Sr (1 at 3.35, 2 at 3.36 and 2 at 3.40 Å)", "Ga1": "3 Pd (2 at 2.57 and 1 at 2.59 Å), 6 Sr at 3.27 to 3.65 Å and 2 Ga at 3.34 Å", "Ga2": "2 Ga at 2.64 and 2.67 Å (118° apart) and 7 Sr (2 at 3.29, 4 at 3.34 and 1 at 3.45 Å)", "Ga3": "1 Pd at 2.63 Å, 1 Ga at 2.67 Å (Pd–Ga–Ga 119°) and 7 Sr at 3.25 to 3.51 Å"}, "shortest_distances_of_other_pairs_Å": {"Pd–Pd": 3.93}, "lowest_mixture_of_other_formulas": [{"formula": "Sr8Ga7", "space_group": "P2_13", "share_of_atoms": 0.397, "formation_energy_eV_per_atom": -0.481, "structure_is_from": "the Materials Project"}, {"formula": "Sr3Pd3Ga2", "space_group": "Pnma", "share_of_atoms": 0.381, "formation_energy_eV_per_atom": -0.717, "structure_is_from": "Alexandria"}, {"formula": "SrGa2", "space_group": "P6/mmm", "share_of_atoms": 0.222, "formation_energy_eV_per_atom": -0.602, "structure_is_from": "the Materials Project"}], "energy_above_that_mixture_meV_per_atom": 47}, "structure": {"cell": {"a": 11.619, "b": 4.582, "c": 15.374, "beta": 109.51}, "sites": [["Sr", "4i", 0.0172, 0, 0.3859], ["Sr", "4i", 0.1095, 0, 0.9238], ["Sr", "4i", 0.2438, 0, 0.2317], ["Pd", "4i", 0.2681, 0, 0.6077], ["Ga", "4i", 0.3206, 0, 0.4568], ["Ga", "4i", 0.4058, 0, 0.9225], ["Ga", "4i", 0.4525, 0, 0.7641]], "relaxed_in": "r²SCAN", "before_relaxation": {"source": "a calculated one from the Alexandria database", "space_group": "C2/m", "cell": {"a": 11.809, "b": 4.45, "c": 15.756, "beta": 108.68}, "sites": [["Sr", "4i", 0.0158, 0, 0.3868], ["Sr", "4i", 0.1118, 0, 0.9232], ["Sr", "4i", 0.2427, 0, 0.2331], ["Pd", "4i", 0.2735, 0, 0.6134], ["Ga", "4i", 0.3193, 0, 0.4589], ["Ga", "4i", 0.4026, 0, 0.9227], ["Ga", "4i", 0.4602, 0, 0.7648]]}}, "notes_on_the_results": {"notes": ["No lower state came from starting with parallel or opposed spins."]}, "run_times": {"relaxation_and_ground_state": ["The learned potential PET-MAD, first guess at the structure, which DFT may not use (14 atoms): 11 s on 4 vCPUs (AMD EPYC).", "r²SCAN single point (14 atoms, 25 k-points, spin-polarised): 30 s on 4 vCPUs (AMD EPYC).", "r²SCAN single point, 10 runs: from 8 s (14 atoms, 120 k-points, light settings) to 81 s (28 atoms, 60 k-points, spin-polarised, light settings) on 16 vCPUs (AMD EPYC), summing to 5.1 min.", "r²SCAN relaxation (14 atoms, 120 k-points, 11 steps): 40 s on 16 vCPUs (AMD EPYC).", "r²SCAN single point with band energies (14 atoms, 120 k-points, bands at 178 k-points): 24 s on 16 vCPUs (AMD EPYC).", "Together these used 1.7 vCPU-hours."]}}